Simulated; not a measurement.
{"formula": "Sc6NS2", "space_group": "P2_1/c", "property": "plasma frequency and Fermi velocity", "method": {"name": "r²SCAN", "program": "The DFT code and BoltzTraP2 26.3.1", "known_error": "In our tests on 28 metals, its plasma frequencies missed the measured ones by 13% in the median and were mostly too high, most of all in the magnets Fe and FeSn, at 1.7 and 2.6 times the measured."}, "notes": ["BoltzTraP2 interpolated the bands from 490 irreducible k-points. The sums over the Fermi surface are at 300 K, without spin–orbit coupling. The plasma frequency is Drude's, unscreened. All electrons are taken to have one mean free path λ, which isn't calculated. Correlations that make electrons heavier are left out."], "structure": {"cell": {"a": 5.881, "b": 6.405, "c": 9.966, "beta": 120.28}, "sites": [["Sc", "4e", 0.0768, 0.0323, 0.2401], ["Sc", "4e", 0.2095, 0.6924, 0.0647], ["Sc", "4e", 0.3731, 0.1821, 0.0517], ["N", "2a", 0, 0, 0], ["S", "4e", 0.3408, 0.1259, 0.7774]], "relaxed_in": "r²SCAN", "starting_structure": "a calculated one from the Alexandria database"}, "values": {"plasma_frequency_eV": 1.81, "rms_fermi_velocity_1e5_m_per_s": 1.68, "resistivity_times_mean_free_path_1e-16_ohm_m2": 27.5, "lowest_plasma_frequency_eV": 1.35, "highest_plasma_frequency_eV": 2.13, "resistivity_times_mean_free_path_along_best_axis_1e-16_ohm_m2": 20.8, "resistivity_times_mean_free_path_along_worst_axis_1e-16_ohm_m2": 44.1}, "ground_state": {"method": "r²SCAN", "program": "dft", "energy_above_hull_meV_per_atom": 81, "magnetic_order": "none"}, "notes_on_the_results": {"notes": ["The plasma frequency is 2.13 eV at 14° from the normal to the ab plane, 1.86 along b and 1.35 at 14° from a, with a root mean square of 1.81. On their own k-mesh, these sums have 0.80 states per eV and atom at the Fermi level.", "The resistivity times λ is 20.8 × 10⁻¹⁶ Ω m² at 18° from the normal to the ab plane, 26.0 along b and 44.1 at 18° from a, with a harmonic mean of 27.5."]}, "run_times": {"this_property": ["r²SCAN single point with band energies, 5 runs (18 atoms, 126 k-points): from 14 s (bands at 74 k-points) to 46 s (bands at 320 k-points) on 16 vCPUs (AMD EPYC), summing to 2.3 min.", "BoltzTraP2, band interpolation and Boltzmann transport, 3 runs (18 atoms, 10 bands): from 4 s (74 irreducible k-points) to 5 s (490 irreducible k-points) on 4 vCPUs (AMD EPYC), summing to 13 s.", "Together these used 38 vCPU-minutes."]}}